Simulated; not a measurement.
{"formula": "FeS", "space_group": "P4/nmm", "property": "lattice thermal conductivity", "of": {"temperature_K": 300}, "method": {"name": "the phonons' Boltzmann equation with three-phonon, four-phonon and isotope scattering but none by spins, and wave-like tunnelling between branches, on forces from r²SCAN+rVV10", "program": "The DFT code, phono3py 4.13 and FourPhonon 1.3, with our own scripts for the force constants", "known_error": "In our test of r²SCAN+rVV10 near 300 K on 14 crystals of layers or chains, and none of molecules, it was typically a factor of 1.4 from the measured value, and mostly too high. None of those was a metal or a magnet, or held hydrogen."}, "notes": ["The conductivity is a mean over directions, for the perfect lattice as it is at 0 K, whether or not that survives to this temperature.", "Across weak bonds the value is the least sure: in three layered crystals, other random supercells moved it by 11 to 24%, and the ratio of the best direction to the worst by up to 37%.", "The strongest bonds set the cubic forces' share, which says little of a loosely held atom.", "The carriers' medians are weighted by the heat that each mode carries, and that of the free path needn't be the product of the other two. These medians follow whichever modes still carry the heat, so more scattering can raise them.", "The carriers' speed along a direction is only its part that way, and the figures that name no direction are of the mean.", "Branches are counted from the lowest at each wavevector.", "The phonons' mesh has 3,757 wavevectors, and a listed mode's share of the heat is that of all its equivalent wavevectors together. The modes nearest Γ also stand for the longer waves that the mesh misses, so their shares, and those of the lowest frequencies, depend on the mesh. The four-phonon rates are sampled at random, so the lifetime and share of a mode that is scattered mostly that way can be far off.", "Tunnelling between branches is in the conductivity, and is left out of the shares of the heat and of the medians.", "The grains' walls are taken to scatter every phonon. The values by axis within one grain have the bulk crystal's tunnelling.", "The heat capacity and the diffusivity too are the vibrations' alone.", "Wavevectors q are in the reciprocal axes of the conventional cell.", "The remaining notes are on the crystal's structure and ground state.", "In square sheets of Fe in tetrahedra, r²SCAN gives moments that are too large, and often a gap. Real crystals with such sheets are mostly metals, with smaller moments or, as in FeSe and LiFeAs, no magnetic order.", "r²SCAN+rVV10 can choose the wrong magnetic order, or give one to a crystal that really has none."], "caution": "Some of these results are doubtful; see the notes after them.", "values": {"conductivity_W_per_m_K": 10, "conductivity_by_axis_W_per_m_K": {"a": 15, "b": 15, "c": 2.1}, "isotopically_pure_conductivity_W_per_m_K": 11, "conductivity_in_100_nm_grains_W_per_m_K": 6.7, "conductivity_by_axis_within_one_100_nm_grain_W_per_m_K": {"a": 9.6, "b": 9.6, "c": 1.0}, "frequency_below_which_heat_is_carried_in_100_nm_grains_cm-1": {"50%": 68, "90%": 151}, "percent_of_heat_by_the_lowest_three_branches_in_100_nm_grains": 90, "lattice_thermal_diffusivity_mm2_per_s": 5.2, "isochoric_heat_capacity_MJ_per_m3_K": 2.01, "heat_carriers": {"median_free_path_nm": 41, "median_speed_km_per_s": 2.7, "median_lifetime_ps": 15, "percent_of_heat_capacity_that_carries_half_the_heat": 2.7}, "heat_carriers_along_the_best_direction": {"median_speed_km_per_s": 2.3, "median_lifetime_ps": 14, "percent_of_heat_capacity_that_carries_half_the_heat": 1.6}, "heat_carriers_along_the_worst_direction": {"median_speed_km_per_s": 1.4, "median_lifetime_ps": 41, "percent_of_heat_capacity_that_carries_half_the_heat": 0.21}, "frequency_below_which_heat_is_carried_cm-1": {"50%": 60, "90%": 131}, "percent_of_heat_by_frequency_cm-1": {"0 to 20": 6, "20 to 40": 20, "40 to 60": 24, "60 to 80": 22, "80 to 100": 10, "100 to 120": 5, "120 to 140": 4, "140 to 160": 2, "160 to 180": 1, "over 180": 5}, "percent_of_heat_by_branch": {"1": 24, "2": 28, "3": 41, "4": 2, "5": 1, "6": 0, "7 to 12": 4}, "modes_that_carry_the_most_heat": [{"branch": 3, "at": "q = (1/17, 0, 0)", "equivalent_wavevectors": 4, "frequency_cm-1": 23, "speed_km_per_s": 4.5, "lifetime_ps": 130, "percent_of_heat": 3.0}, {"branch": 3, "at": "q = (1/17, 0, 1/13)", "equivalent_wavevectors": 8, "frequency_cm-1": 28, "speed_km_per_s": 4.0, "lifetime_ps": 83, "percent_of_heat": 2.6}, {"branch": 3, "at": "q = (1/17, 1/17, 1/13)", "equivalent_wavevectors": 8, "frequency_cm-1": 42, "speed_km_per_s": 5.2, "lifetime_ps": 37, "percent_of_heat": 1.7}, {"branch": 3, "at": "q = (2/17, 1/17, 1/13)", "equivalent_wavevectors": 16, "frequency_cm-1": 61, "speed_km_per_s": 4.9, "lifetime_ps": 22, "percent_of_heat": 1.6}, {"branch": 2, "at": "q = (1/17, 0, 1/13)", "equivalent_wavevectors": 8, "frequency_cm-1": 22, "speed_km_per_s": 3.3, "lifetime_ps": 66, "percent_of_heat": 1.5}, {"branch": 2, "at": "q = (1/17, 0, 0)", "equivalent_wavevectors": 4, "frequency_cm-1": 19, "speed_km_per_s": 3.7, "lifetime_ps": 91, "percent_of_heat": 1.4}, {"branch": 3, "at": "q = (1/17, 1/17, 0)", "equivalent_wavevectors": 4, "frequency_cm-1": 40, "speed_km_per_s": 5.4, "lifetime_ps": 45, "percent_of_heat": 1.3}, {"branch": 2, "at": "q = (2/17, 1/17, 1/13)", "equivalent_wavevectors": 16, "frequency_cm-1": 30, "speed_km_per_s": 3.3, "lifetime_ps": 36, "percent_of_heat": 1.2}], "heat_capacity_weighted_anharmonic_linewidth_percent_of_frequency": 1.1, "cubic_forces_at_classical_thermal_displacements_percent_of_harmonic": 21, "four_phonon_percent_of_heat_carrying_phonons_scattering": 39, "tunnelling_percent_of_conductivity": 1}, "measured": ["Measured on FeS (phase not stated): thermal conductivity 1.05 W/(m K)."], "structure": {"origin_choice": 2, "cell": {"a": 3.824, "c": 5.024}, "sites": [["Fe", "2a", 0.75, 0.25, 0], ["S", "2c", 0.25, 0.25, 0.2506]], "relaxed_in": "r²SCAN+rVV10", "starting_structure": "a measured one from the Crystallography Open Database"}, "ground_state": {"method": "r²SCAN+rVV10", "program": "dft", "energy_above_hull_meV_per_atom": 0, "magnetic_order": "antiferromagnetic"}, "notes_on_the_results": {"notes": ["The force constants were fitted to the forces in 70 randomly displaced supercells, without the long-range forces of Born charges, which couldn't be calculated.", "The forces are those of the antiferromagnetic state that was calculated, at 0 K. Its spins then have less symmetry than the crystal, so the fit averages the force constants over their domains, and misses the harmonic forces by 9.9%. Heat that the spins carry is left out, and so is their scattering of phonons. That scattering would lower the lattice's part, above all where the spins are disordered. In our test at 300 K, MnF₂, MnO and MnTe, and NiO and Fe₂O₃ with a U, came out at 0.7 to 1.4 times their measured conductivities, but Cr₂O₃ at 3.4 times.", "The conductivity would be 94% higher without four-phonon scattering, and 8% lower in the relaxation-time approximation. The rise without four-phonon scattering is more than those collisions' share suggests, partly since it rests on modes with little other scattering, which are sampled coarsely.", "Our own correction for the longest sound waves, which phono3py's mesh samples poorly, gives 7% of the conductivity.", "By the fitted force constants, the lowest optical mode at Γ is 164 cm⁻¹, moving the atoms mostly perpendicular to c, with 60% of its kinetic energy on Fe and 40% on S; and the lowest mode of the waves that double the cell, at Z, is 40 cm⁻¹, moving the atoms mostly perpendicular to c, with 65% of its kinetic energy on Fe and 35% on S. Under 40 cm⁻¹ the fit can be off by tens of cm⁻¹, and can hide a weak instability.", "A separate calculation of its harmonic spectrum, by frozen waves, found no imaginary mode at its own wavevectors.", "The remaining notes are on the crystal's structure and ground state.", "Its volume ends 8% larger than in the measured structure from which it began, which is beyond the usual error.", "Only estimates put some other structures of this formula higher, so one may still be lower. They rest partly on stored DFT results in the DFT code's r²SCAN, shifted by a fit to the scale of the DFT code's r²SCAN+rVV10, and partly on structures that a learned potential relaxed, and DFT didn't.", "In its magnetic order, a distortion strains the crystal by up to 2.0%, which is averaged out in the structure that is given."]}, "run_times": {"this_property": ["Drawing of randomly displaced supercells: 1 s on 4 vCPUs (AMD EPYC).", "r²SCAN+rVV10 single point, 74 runs (spin-polarised): from 11 s (24 atoms, 12 k-points) to 40 s (40 atoms, 24 k-points) on 16 vCPUs (AMD EPYC), summing to 26 min.", "PBEsol+U single point (8 atoms, 72 k-points, spin-polarised): 6 s on 4 vCPUs (AMD EPYC).", "PBEsol+U relaxation (8 atoms, 72 k-points, spin-polarised, 8 steps): 10 s on 4 vCPUs (AMD EPYC).", "PBEsol+U relaxation (8 atoms, 245 k-points, spin-polarised, 2 steps): 7 s on 16 vCPUs (AMD EPYC).", "PBEsol+U single point with band energies, 2 runs (8 atoms, 245 k-points, spin-polarised): 8 s (bands at 25 k-points) and 14 s (bands at 81 k-points) on 4 vCPUs (AMD EPYC).", "PBEsol+U DFPT permittivity and Born charges with their ground state (8 atoms, 144 k-points, 288-point k-mesh for the field's response in a reduced basis, 800-point k-mesh for the sum of the electric susceptibility, spin-polarised): 2.4 min on 16 vCPUs (AMD EPYC).", "PBEsol+U DFPT permittivity and Born charges with their ground state (8 atoms, 600 k-points, 600-point k-mesh for the field's response in a reduced basis, 960-point k-mesh for the sum of the electric susceptibility, spin-polarised): 4.9 min on 32 vCPUs (AMD EPYC).", "phono3py and FourPhonon, phonon Boltzmann transport with three-phonon scattering and randomly sampled four-phonon processes, after a fit of force constants to given forces (4 atoms, 3,757 three-phonon q-points): 2.6 min on 16 vCPUs (AMD EPYC).", "Together these used 11 vCPU-hours."]}}